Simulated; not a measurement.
{"subject": "A step of wet etching: the Si–O bond of Si(OH)₃–OB(OH)₃⁻, attacked in water by HF, with 3 further water molecules", "context": "The cluster is a free molecule that stands for one site of borosilicate glass, with no lattice to hold it. The etchant is met in dilute HF. Clusters and etchants are crossed systematically, so this needn't be a workable etch, and one step's rate isn't a film's etch rate.", "cluster_smiles": "O[B-](O)(O)[O:2][Si:1](O)(O)O", "etchant_smiles": "[FH:3]", "numbered_atoms": "1 is the centre, 2 leaves it, and 3 or an atom like it attacks. Protons on N, O, S and halogens are free to move, so the names are of the starting forms.", "total_charge": -1, "method": {"search": "A learned potential (OrbMol-v2), with a correction for the solvent that we fitted to DFT, searched at random for the complexes, intermediates and saddles, with protons passing directly or by way of the other molecules. It kept only paths on which the named etchant breaks the named bond, though a water may bind the centre too, and which leave the cluster's other bonds whole. So an attack by another of the molecules, on another bond or on a capping group may be faster. Most of that search ran on a quicker network that we taught to copy the potential, which then refined the lowest. All structures are closed shells, so no path by way of radicals, or of the solid's own electrons and holes, was searched.", "structures_and_vibrations": "B3LYP-D4 in PySCF, in a C-PCM continuum of water with SMD's radii (but at least 2 Å for metals), then converged the lowest candidates, followed each saddle downhill to both its ends by relaxations in short steps, and gave the vibrations, by differences of its forces. Its basis is def2-SVP on H to F, and def2-TZVP on heavier atoms without the main groups' f functions, with diffuse functions on N, chalcogens and halogens. Every structure, vibration and energy here is from DFT or beyond. ", "energies": "Final energies are single points by PySCF, in the def2-TZVPD basis with density fitting, in SMD's continuum of water at 25 °C, with SMD18's radii for Br and I and at least 2 Å for each metal. Elements past Kr have def2's scalar-relativistic core potentials, and there is no other relativity, no spin–orbit coupling and no counterpoise correction. The second continuum is C-PCM, with 1.2 times the van der Waals radii (1.32 Å for H, and at least 2.4 Å for metals) and no surface tensions. The values in a vacuum are on the same structures. There most ions with two or more negative charges don't bind their last electrons, which only the basis holds in. CCSD(T) is a composite estimate of its basis limit in a vacuum, with ωB97M-V's solvation energy added: Hartree–Fock in quadruple zeta, MP2's correlation extrapolated from triple and quadruple zeta (both by PySCF), and Psi4's DLPNO-CCSD(T) less its local MP2 in triple zeta, with its normal cut-offs, but for a tight one on pairs and looser ones on triples. The bases are jun-cc-pV(n+d)Z for H, B to F and Al to Cl, cc-pwCVnZ for the d block, and aug-cc-pwCVnZ less its highest diffuse shell for the heavier p block, with core potentials from Cu on. The d block's outer cores and the heavier p block's d shells are correlated, and other cores are frozen. On 14 small reactions of ours, the local approximation was 0.014 eV (0.6% of their mean size) from canonical CCSD(T) on average, and at most 0.04 eV (3%), and bound every complex a little too weakly.", "charges_and_bond_orders": "Charges, Wiberg's bond orders (both in intrinsic atomic orbitals) and frontier levels are ωB97M-V's in SMD. Atoms are numbered by their lines in that point's own structure, and angles are in degrees.", "free_energies": "A free energy adds to each method's energy the zero-point and thermal terms of a rigid rotor and harmonic oscillator, with Grimme's free-rotor entropy for soft modes, at 1 mol/L. Each state is the lowest arrangement that was found for it, with no symmetry number or entropy of conformers, so values are for one bond. Changes of conformer and of hydrogen bonds, the moves of protons away from an intermediate's centre or within the reactants' and products' complexes, and a metal's uptake of water are all taken to be fast.", "barriers_and_rates": "The barrier is the largest rise in free energy along the path, from the separate reactants, their complex, or any intermediate that is reached before that rise's top. B3LYP-D4, with estimated thermal terms, judges which minima off the path are so reached. But where such a minimum seemed deep enough to raise the barrier, and its way in lay within about 30 kJ/mol of that top, ωB97M-V at 25 °C settles it for all methods. Every method's barrier is along the path that is lowest by ωB97M-V, which needn't be its own lowest. Rates are Eyring's, with no tunnelling or recrossing. The continuum is that of pure water at 25 °C at every temperature, which is a rough stand-in for a hot or concentrated bath, and its own entropy is counted in the energy. Bringing molecules together costs a gas's entropy here, so a barrier from the separate reactants probably grows too fast with temperature, by roughly 15 kJ/mol in 100 K, and these rates give no reliable activation energy."}, "known_errors": "These calculations missed their check against measurements, in every method. On 31 measured rates of molecules in water, ωB97M-V's barriers are 13 kJ/mol (17%) off on average, which is over a hundredfold in rate. It orders 49 of 53 clearly different pairs of molecules' rates rightly, but its differences are about as far off as the measured ones are large. Against 19 etch rates of Si, Ge and their compounds, each taken as one site's barrier, it's 27 kJ/mol (30%) off, and orders only 16 of 21 clear pairs rightly, so it doesn't predict selectivities. Its 22 activation energies are 30 kJ/mol (51%) too low on average. No molecule tested an oxidation, fluoride's attack on Si, or any bond of Si or Ge but Si–O, and nothing tested HfO₂, ZrO₂, a low-k film or any III–V compound but AlN. For Si–O bonds, ωB97M-V's barriers are 13 kJ/mol (19%) too high on average for four methylsiloxanes with H₃O⁺ and OH⁻, but 30 (30%) too low against six etch rates of silica. In our own tests, three new searches in place of the one, with an earlier and less thorough way of following them up, moved 102 barriers by 4 kJ/mol (6%) on average, 13 of them by over 10, and by at most 26. Converging and vibrating the structures again in a triple-zeta basis on every atom moved 21 smaller cases' barriers by 1.2 kJ/mol (1.4%) on average, and by at most 4. The forces leave out the grid's response. Adding it, on a finer grid, moved 34 structures' free energies by 0.3 kJ/mol on average (0.4% of a typical barrier), and by at most 3.", "separate_reactants": {"about": "The zero of every level is the cluster alone at 1 mol/L, and the etchant together with its waters at 1 mol/L, each in the continuum.", "cluster": {"centre": "Si6", "centre's_charge": 1.94, "centre's_neighbours": [{"atoms": "Si6–O5", "group": "O(B), which leaves", "length_ang": 1.614, "bond_order": 0.78, "charge": -0.95, "hydrogen_bonds_accepted": 0}, {"atoms": "Si6–O7", "group": "OH", "length_ang": 1.648, "bond_order": 0.73, "charge": -0.95, "hydrogen_bonds_accepted": 0, "angle_from_the_leaving_atom": 108}, {"atoms": "Si6–O8", "group": "OH", "length_ang": 1.643, "bond_order": 0.74, "charge": -0.92, "hydrogen_bonds_accepted": 0, "angle_from_the_leaving_atom": 112}, {"atoms": "Si6–O9", "group": "OH", "length_ang": 1.647, "bond_order": 0.72, "charge": -0.92, "hydrogen_bonds_accepted": 0, "angle_from_the_leaving_atom": 114}], "highest_filled_eV": -10.25, "lowest_empty_eV": 0.654}, "etchant_with_its_waters": {"molecules": "HF + 3 H₂O", "highest_filled_eV": -11.694}}, "mechanism": "associative: the centre takes a new group, and the bond breaks afterwards", "lowest_path_found": [{"point": "the reactants' complex", "molecules": "BSiH₇O₇ + F⁻ + 3 H₂O", "free_energy_at_25_C_kJ_per_mol": {"ωB97M-V": -2.4, "PBE0-D3(BJ)": -4.6, "r²SCAN-D4": -10.7, "LC-ωPBE-D3(BJ)": 1.1, "ωB97M-V in C-PCM": -12.2}, "energy_without_thermal_terms_by_ωB97M-V_kJ_per_mol": -72.5, "centre": "Si6", "centre's_charge": 1.92, "centre's_neighbours": [{"atoms": "Si6–O5", "group": "O(B), which leaves", "length_ang": 1.62, "bond_order": 0.74, "charge": -0.92, "hydrogen_bonds_accepted": 0}, {"atoms": "Si6–O7", "group": "OH", "length_ang": 1.637, "bond_order": 0.75, "charge": -0.94, "hydrogen_bonds_accepted": 0, "angle_from_the_leaving_atom": 112}, {"atoms": "Si6–O8", "group": "OH", "length_ang": 1.643, "bond_order": 0.74, "charge": -0.94, "hydrogen_bonds_accepted": 0, "angle_from_the_leaving_atom": 109}, {"atoms": "Si6–O9", "group": "OH", "length_ang": 1.641, "bond_order": 0.74, "charge": -0.96, "hydrogen_bonds_accepted": 0, "angle_from_the_leaving_atom": 111}]}, {"point": "saddle 1", "what": "Between the two ends of its descents, Si6–F10 forms and H24 moves from O12 to O5.", "unstable_mode_per_cm": "458i", "that_mode_mostly_changes": ["O5–H24", "O12–H24"], "free_energy_at_25_C_kJ_per_mol": {"ωB97M-V": 57.5, "PBE0-D3(BJ)": 59.1, "r²SCAN-D4": 47.1, "LC-ωPBE-D3(BJ)": 61.0, "ωB97M-V in C-PCM": 61.8}, "energy_without_thermal_terms_by_ωB97M-V_kJ_per_mol": -7.2, "centre": "Si6", "centre's_charge": 1.9, "centre's_neighbours": [{"atoms": "Si6–O5", "group": "O(B), which leaves", "length_ang": 1.683, "bond_order": 0.62, "charge": -0.86, "hydrogen_bonds_accepted": 1}, {"atoms": "Si6–O7", "group": "OH", "length_ang": 1.677, "bond_order": 0.7, "charge": -0.91, "hydrogen_bonds_accepted": 1, "angle_from_the_leaving_atom": 118}, {"atoms": "Si6–O8", "group": "OH", "length_ang": 1.711, "bond_order": 0.62, "charge": -0.96, "hydrogen_bonds_accepted": 0, "angle_from_the_leaving_atom": 94}, {"atoms": "Si6–O9", "group": "OH", "length_ang": 1.671, "bond_order": 0.73, "charge": -0.91, "hydrogen_bonds_accepted": 0, "angle_from_the_leaving_atom": 117}, {"atoms": "Si6–F10", "group": "F", "length_ang": 1.911, "bond_order": 0.35, "charge": -0.64, "hydrogen_bonds_accepted": 2, "angle_from_the_leaving_atom": 87}], "other_changing_bonds": [{"atoms": "O5–H24", "length_ang": 1.279, "bond_order": 0.34}, {"atoms": "O12–H24", "length_ang": 1.152, "bond_order": 0.48}]}, {"point": "intermediate 1", "what": "an adduct", "molecules": "BSiH₇O₇F⁻ + 3 H₂O", "free_energy_at_25_C_kJ_per_mol": {"ωB97M-V": 6.7, "PBE0-D3(BJ)": 14.1, "r²SCAN-D4": 6.0, "LC-ωPBE-D3(BJ)": 13.7, "ωB97M-V in C-PCM": -2.5}, "energy_without_thermal_terms_by_ωB97M-V_kJ_per_mol": -66.1, "centre": "Si6", "centre's_charge": 1.91, "centre's_neighbours": [{"atoms": "Si6–O5", "group": "OH(B), which leaves", "length_ang": 1.896, "bond_order": 0.39, "charge": -0.74, "hydrogen_bonds_accepted": 0}, {"atoms": "Si6–O7", "group": "OH", "length_ang": 1.686, "bond_order": 0.67, "charge": -0.9, "hydrogen_bonds_accepted": 1, "angle_from_the_leaving_atom": 85}, {"atoms": "Si6–O8", "group": "OH", "length_ang": 1.664, "bond_order": 0.72, "charge": -0.94, "hydrogen_bonds_accepted": 0, "angle_from_the_leaving_atom": 91}, {"atoms": "Si6–O9", "group": "OH", "length_ang": 1.654, "bond_order": 0.73, "charge": -0.95, "hydrogen_bonds_accepted": 0, "angle_from_the_leaving_atom": 90}, {"atoms": "Si6–F10", "group": "F", "length_ang": 1.704, "bond_order": 0.5, "charge": -0.66, "hydrogen_bonds_accepted": 0, "angle_from_the_leaving_atom": 177}]}, {"point": "saddle 2", "what": "Between the two ends of its descents, Si6–O5 breaks.", "unstable_mode_per_cm": "153i", "that_mode_mostly_changes": ["O5–Si6"], "free_energy_at_25_C_kJ_per_mol": {"ωB97M-V": 14.2, "PBE0-D3(BJ)": 18.2, "r²SCAN-D4": 11.6, "LC-ωPBE-D3(BJ)": 21.4, "ωB97M-V in C-PCM": 4.4}, "energy_without_thermal_terms_by_ωB97M-V_kJ_per_mol": -57.5, "centre": "Si6", "centre's_charge": 1.93, "centre's_neighbours": [{"atoms": "Si6–O5", "group": "OH(B), which leaves", "length_ang": 2.215, "bond_order": 0.24, "charge": -0.78, "hydrogen_bonds_accepted": 0}, {"atoms": "Si6–O7", "group": "OH", "length_ang": 1.663, "bond_order": 0.7, "charge": -0.88, "hydrogen_bonds_accepted": 1, "angle_from_the_leaving_atom": 83}, {"atoms": "Si6–O8", "group": "OH", "length_ang": 1.652, "bond_order": 0.72, "charge": -0.91, "hydrogen_bonds_accepted": 1, "angle_from_the_leaving_atom": 85}, {"atoms": "Si6–O9", "group": "OH", "length_ang": 1.635, "bond_order": 0.77, "charge": -0.94, "hydrogen_bonds_accepted": 0, "angle_from_the_leaving_atom": 86}, {"atoms": "Si6–F10", "group": "F", "length_ang": 1.654, "bond_order": 0.55, "charge": -0.63, "hydrogen_bonds_accepted": 0, "angle_from_the_leaving_atom": 175}]}, {"point": "the products' complex", "molecules": "BH₄O₄⁻ + SiH₃O₃F + 3 H₂O", "free_energy_at_25_C_kJ_per_mol": {"ωB97M-V": -9.8, "PBE0-D3(BJ)": -14.7, "r²SCAN-D4": -19.0, "LC-ωPBE-D3(BJ)": -5.4, "ωB97M-V in C-PCM": -24.3}, "energy_without_thermal_terms_by_ωB97M-V_kJ_per_mol": -69.5, "centre": "Si6", "centre's_charge": 1.98, "centre's_neighbours": [{"atoms": "Si6–O5", "group": "OH(B), which leaves", "length_ang": 3.59, "bond_order": 0, "charge": -0.78, "hydrogen_bonds_accepted": 1}, {"atoms": "Si6–O7", "group": "OH", "length_ang": 1.619, "bond_order": 0.79, "charge": -0.96, "hydrogen_bonds_accepted": 0}, {"atoms": "Si6–O8", "group": "OH", "length_ang": 1.629, "bond_order": 0.77, "charge": -0.95, "hydrogen_bonds_accepted": 0}, {"atoms": "Si6–O9", "group": "OH", "length_ang": 1.623, "bond_order": 0.78, "charge": -0.96, "hydrogen_bonds_accepted": 0}, {"atoms": "Si6–F10", "group": "F", "length_ang": 1.614, "bond_order": 0.61, "charge": -0.6, "hydrogen_bonds_accepted": 0}]}], "barrier": {"at_25_C_kJ_per_mol": {"ωB97M-V": 59.9, "PBE0-D3(BJ)": 63.6, "r²SCAN-D4": 57.8, "LC-ωPBE-D3(BJ)": 61.0, "ωB97M-V in C-PCM": 74.1}, "range_over_the_methods_kJ_per_mol": 16.3, "that_range_as_percent_of_ωB97M-V's_barrier": 27, "by_ωB97M-V_it_runs": "from the reactants' complex to saddle 1", "its_parts_by_ωB97M-V_kJ_per_mol": {"energy_in_a_vacuum": 78.7, "the_continuum": -13.4, "zero_point_energy": -8.2, "thermal_enthalpy": -2.1, "minus_T_times_entropy": 5.0}, "the_same_rise_by_the_structures'_B3LYP-D4_kJ_per_mol": 78.2}, "rates": [{"celsius": 25, "barrier_by_ωB97M-V_kJ_per_mol": 59.9, "log10_of_the_rate_per_second_with_1_mol_per_L_of_etchant": {"ωB97M-V": 2.3, "PBE0-D3(BJ)": 1.6, "r²SCAN-D4": 2.7, "LC-ωPBE-D3(BJ)": 2.1, "ωB97M-V in C-PCM": -0.2}, "log10_of_the_dilute_rate_constant_from_the_separate_reactants_by_ωB97M-V_L_per_mol_s": 2.7}, {"celsius": 80, "barrier_by_ωB97M-V_kJ_per_mol": 68.8, "log10_of_the_rate_per_second_with_1_mol_per_L_of_etchant": {"ωB97M-V": 2.7, "PBE0-D3(BJ)": 2.5, "r²SCAN-D4": 4.2, "LC-ωPBE-D3(BJ)": 2.2, "ωB97M-V in C-PCM": 1.8}}], "another_path": {"mechanism": "associative: the centre takes a new group, and the bond breaks afterwards", "points": ["the reactants' complex", {"point": "saddle 3", "what": "Between the two ends of its descents, Si6–F10 forms.", "unstable_mode_per_cm": "195i", "that_mode_mostly_changes": ["Si6–F10"], "free_energy_at_25_C_kJ_per_mol": {"ωB97M-V": 45.6, "PBE0-D3(BJ)": 48.8, "r²SCAN-D4": 40.4, "LC-ωPBE-D3(BJ)": 52.4, "ωB97M-V in C-PCM": 39.8}, "energy_without_thermal_terms_by_ωB97M-V_kJ_per_mol": -27.9, "centre": "Si6", "centre's_charge": 1.9, "centre's_neighbours": [{"atoms": "Si6–O5", "group": "O(B), which leaves", "length_ang": 1.608, "bond_order": 0.76, "charge": -0.91, "hydrogen_bonds_accepted": 0}, {"atoms": "Si6–O7", "group": "OH", "length_ang": 1.658, "bond_order": 0.73, "charge": -0.92, "hydrogen_bonds_accepted": 0, "angle_from_the_leaving_atom": 118}, {"atoms": "Si6–O8", "group": "OH", "length_ang": 1.706, "bond_order": 0.61, "charge": -0.9, "hydrogen_bonds_accepted": 1, "angle_from_the_leaving_atom": 99}, {"atoms": "Si6–O9", "group": "OH", "length_ang": 1.673, "bond_order": 0.69, "charge": -0.9, "hydrogen_bonds_accepted": 1, "angle_from_the_leaving_atom": 119}, {"atoms": "Si6–F10", "group": "F", "length_ang": 2.173, "bond_order": 0.23, "charge": -0.69, "hydrogen_bonds_accepted": 1, "angle_from_the_leaving_atom": 87}]}, {"point": "intermediate 2", "what": "an adduct", "molecules": "BSiH₇O₇F⁻ + 3 H₂O", "free_energy_at_25_C_kJ_per_mol": {"ωB97M-V": 29.7, "PBE0-D3(BJ)": 35.2, "r²SCAN-D4": 25.2, "LC-ωPBE-D3(BJ)": 37.6, "ωB97M-V in C-PCM": 22.5}, "energy_without_thermal_terms_by_ωB97M-V_kJ_per_mol": -47.8, "centre": "Si6", "centre's_charge": 1.9, "centre's_neighbours": [{"atoms": "Si6–O5", "group": "O(B), which leaves", "length_ang": 1.652, "bond_order": 0.68, "charge": -0.9, "hydrogen_bonds_accepted": 0}, {"atoms": "Si6–O7", "group": "OH", "length_ang": 1.763, "bond_order": 0.56, "charge": -0.92, "hydrogen_bonds_accepted": 1, "angle_from_the_leaving_atom": 90}, {"atoms": "Si6–O8", "group": "OH", "length_ang": 1.681, "bond_order": 0.7, "charge": -0.92, "hydrogen_bonds_accepted": 0, "angle_from_the_leaving_atom": 121}, {"atoms": "Si6–O9", "group": "OH", "length_ang": 1.706, "bond_order": 0.64, "charge": -0.89, "hydrogen_bonds_accepted": 1, "angle_from_the_leaving_atom": 120}, {"atoms": "Si6–F10", "group": "F", "length_ang": 1.775, "bond_order": 0.44, "charge": -0.65, "hydrogen_bonds_accepted": 1, "angle_from_the_leaving_atom": 91}]}, {"point": "saddle 4", "what": "Between the two ends of its descents, H18 moves from O1 to O8.", "unstable_mode_per_cm": "658i", "that_mode_mostly_changes": ["O8–H18", "O1–H18"], "free_energy_at_25_C_kJ_per_mol": {"ωB97M-V": 28.2, "PBE0-D3(BJ)": 28.1, "r²SCAN-D4": 17.6, "LC-ωPBE-D3(BJ)": 31.3, "ωB97M-V in C-PCM": 19.6}, "energy_without_thermal_terms_by_ωB97M-V_kJ_per_mol": -41.8, "note": "By ωB97M-V, with the thermal terms, it lies under a neighbouring minimum, and so is no barrier from that side.", "centre": "Si6", "centre's_charge": 1.9, "centre's_neighbours": [{"atoms": "Si6–O5", "group": "O(B), which leaves", "length_ang": 1.652, "bond_order": 0.71, "charge": -0.9, "hydrogen_bonds_accepted": 0}, {"atoms": "Si6–O7", "group": "OH", "length_ang": 1.692, "bond_order": 0.66, "charge": -0.9, "hydrogen_bonds_accepted": 1, "angle_from_the_leaving_atom": 116}, {"atoms": "Si6–O8", "group": "OH", "length_ang": 1.834, "bond_order": 0.46, "charge": -0.83, "hydrogen_bonds_accepted": 1, "angle_from_the_leaving_atom": 94}, {"atoms": "Si6–O9", "group": "OH", "length_ang": 1.679, "bond_order": 0.7, "charge": -0.92, "hydrogen_bonds_accepted": 0, "angle_from_the_leaving_atom": 121}, {"atoms": "Si6–F10", "group": "F", "length_ang": 1.732, "bond_order": 0.48, "charge": -0.66, "hydrogen_bonds_accepted": 0, "angle_from_the_leaving_atom": 92}], "other_changing_bonds": [{"atoms": "O1–H18", "length_ang": 1.166, "bond_order": 0.45}, {"atoms": "O8–H18", "length_ang": 1.259, "bond_order": 0.38}]}, {"point": "intermediate 3", "what": "an adduct", "molecules": "BSiH₇O₇F⁻ + 3 H₂O", "free_energy_at_25_C_kJ_per_mol": {"ωB97M-V": 23.8, "PBE0-D3(BJ)": 27.9, "r²SCAN-D4": 19.0, "LC-ωPBE-D3(BJ)": 30.5, "ωB97M-V in C-PCM": 14.6}, "energy_without_thermal_terms_by_ωB97M-V_kJ_per_mol": -53.2, "centre": "Si6", "centre's_charge": 1.91, "centre's_neighbours": [{"atoms": "Si6–O5", "group": "O(B), which leaves", "length_ang": 1.626, "bond_order": 0.76, "charge": -0.92, "hydrogen_bonds_accepted": 0}, {"atoms": "Si6–O7", "group": "OH", "length_ang": 1.68, "bond_order": 0.67, "charge": -0.9, "hydrogen_bonds_accepted": 1, "angle_from_the_leaving_atom": 117}, {"atoms": "Si6–O8", "group": "OH₂", "length_ang": 1.966, "bond_order": 0.35, "charge": -0.73, "hydrogen_bonds_accepted": 0, "angle_from_the_leaving_atom": 91}, {"atoms": "Si6–O9", "group": "OH", "length_ang": 1.669, "bond_order": 0.71, "charge": -0.92, "hydrogen_bonds_accepted": 0, "angle_from_the_leaving_atom": 121}, {"atoms": "Si6–F10", "group": "F", "length_ang": 1.702, "bond_order": 0.51, "charge": -0.65, "hydrogen_bonds_accepted": 0, "angle_from_the_leaving_atom": 95}]}, {"point": "saddle 5", "what": "Between the two ends of its descents, H22 moves from O8 to O12 and H24 moves from O12 to O5.", "unstable_mode_per_cm": "133i", "that_mode_mostly_changes": ["O8–H22", "O5–H24"], "free_energy_at_25_C_kJ_per_mol": {"ωB97M-V": 61.4, "PBE0-D3(BJ)": 60.8, "r²SCAN-D4": 49.6, "LC-ωPBE-D3(BJ)": 64.0, "ωB97M-V in C-PCM": 59.2}, "energy_without_thermal_terms_by_ωB97M-V_kJ_per_mol": -8.0, "centre": "Si6", "centre's_charge": 1.89, "centre's_neighbours": [{"atoms": "Si6–O5", "group": "O(B), which leaves", "length_ang": 1.654, "bond_order": 0.7, "charge": -0.91, "hydrogen_bonds_accepted": 1}, {"atoms": "Si6–O7", "group": "OH", "length_ang": 1.682, "bond_order": 0.7, "charge": -0.92, "hydrogen_bonds_accepted": 0, "angle_from_the_leaving_atom": 121}, {"atoms": "Si6–O8", "group": "OH", "length_ang": 1.788, "bond_order": 0.51, "charge": -0.86, "hydrogen_bonds_accepted": 1, "angle_from_the_leaving_atom": 90}, {"atoms": "Si6–O9", "group": "OH", "length_ang": 1.695, "bond_order": 0.66, "charge": -0.9, "hydrogen_bonds_accepted": 1, "angle_from_the_leaving_atom": 120}, {"atoms": "Si6–F10", "group": "F", "length_ang": 1.771, "bond_order": 0.45, "charge": -0.64, "hydrogen_bonds_accepted": 1, "angle_from_the_leaving_atom": 93}], "other_changing_bonds": [{"atoms": "O5–H24", "length_ang": 1.649, "bond_order": 0.12}, {"atoms": "O8–H22", "length_ang": 1.407, "bond_order": 0.26}, {"atoms": "O12–H22", "length_ang": 1.074, "bond_order": 0.57}], "other_imaginary_modes_counted_as_real_per_cm": ["20i"]}, "intermediate 1", "saddle 2", "the products' complex"], "barrier_at_25_C_kJ_per_mol": {"ωB97M-V": 63.8, "PBE0-D3(BJ)": 65.4, "r²SCAN-D4": 60.4, "LC-ωPBE-D3(BJ)": 64.0, "ωB97M-V in C-PCM": 71.5}}, "net_reaction": {"about": "That bond's reaction with the neutral reagent, between separate molecules in the continuum with no explicit water, each at 1 mol/L but for water, which is pure. Against eight measured equilibria, ωB97M-V's net reactions are 28 kJ/mol (109%) too favourable for the four in which HF replaces a borate's OH, and 6 (47%) off on average for the rest. Against the NBS tables (Wagman et al., J. Phys. Chem. Ref. Data 11, Suppl. 2, 1982), ωB97M-V in SMD hydrates a lone HF 14 kJ/mol (43%) too weakly, and a water 4 kJ/mol (16%) too strongly, which by itself makes the side with HF too high.", "smiles": "F + O[B-](O)(O)O[Si](O)(O)O >> O[B-](O)(O)O + O[Si](O)(O)F", "free_energy_at_25_C_kJ_per_mol": {"ωB97M-V": -22.9, "PBE0-D3(BJ)": -22.2, "r²SCAN-D4": -24.3, "LC-ωPBE-D3(BJ)": -22.4, "CCSD(T)": -24.1, "ωB97M-V in C-PCM": -12.1}, "energy_without_thermal_terms_by_ωB97M-V_kJ_per_mol": -8.0}, "other_saddles_or_held_points": {"about": "These are the structures' own B3LYP-D4 energies, with no thermal terms, above the reactants' complex. None is on the paths above.", "list": [{"between": ["intermediate 1", "a side reaction's product"], "is_a_saddle": true, "energy_kJ_per_mol": 77.9, "changing_bonds_ang": ["B–O 1.68", "Si–F 2.15"]}, {"between": ["intermediate 2", "intermediate 1"], "is_a_saddle": true, "energy_kJ_per_mol": 91.3, "changing_bonds_ang": ["O–H 2.18"]}, {"between": ["the products' complex", "intermediate 2"], "is_a_saddle": true, "energy_kJ_per_mol": 98.5, "changing_bonds_ang": ["O–H 1.28", "O–H 1.38", "O–H 1.09", "O–H 1.15"]}]}, "starts_in_the_search": 9752, "series": ["Si(OH)₃ bound to a glass's dopant through O, in which what changes is the group that leaves", "Si(OH)₃–OB(OH)₃⁻ with each etchant"], "structures_ang": {"the separate cluster": ["O 0.660 1.248 1.490", "B -0.306 0.171 1.247", "O -1.545 0.783 0.691", "O -0.539 -0.553 2.501", "O 0.184 -0.794 0.209", "Si 0.475 -0.448 -1.340", "O -0.612 0.690 -1.827", "O 0.408 -1.780 -2.300", "O 2.016 0.052 -1.638", "H 1.458 0.896 1.908", "H -1.823 1.538 1.226", "H -1.114 -1.315 2.348", "H -1.157 0.959 -1.045", "H -0.431 -2.262 -2.340", "H 2.328 0.815 -1.130"], "the reactants' complex": ["O -1.267 0.611 -2.398", "B -0.565 -0.139 -1.390", "O 0.983 0.238 -1.555", "O -0.664 -1.567 -1.610", "O -0.942 0.223 -0.046", "Si -0.871 -0.413 1.442", "O -2.299 -1.074 1.892", "O -0.596 0.793 2.524", "O 0.288 -1.573 1.532", "F 2.366 -0.601 0.335", "O -2.828 -2.639 -0.307", "O 1.275 2.787 -0.860", "O 1.892 1.657 1.576", "H -1.345 1.545 -2.158", "H 1.573 -0.172 -0.818", "H -0.562 -1.794 -2.545", "H -2.644 -1.699 1.208", "H 0.266 1.241 2.367", "H 1.150 -1.316 1.102", "H 2.204 0.803 1.168", "H -2.061 -2.319 -0.846", "H 1.553 2.545 0.057", "H 1.102 1.226 -1.429", "H 2.032 3.258 -1.241", "H 2.610 1.957 2.154", "H -2.650 -3.579 -0.152"], "saddle 1": ["O 0.651 1.886 -0.097", "B 0.236 1.193 1.118", "O 1.435 0.989 1.935", "O -0.757 1.904 1.922", "O -0.341 -0.187 0.712", "Si -1.879 -0.434 0.075", "O -2.958 0.849 0.113", "O -2.484 -1.151 1.506", "O -2.109 -1.801 -0.858", "F -1.237 0.377 -1.532", "O 0.815 -0.798 -2.773", "O 1.390 -1.555 -0.310", "O 3.429 -0.387 0.838", "H 0.084 1.598 -0.830", "H 1.205 0.680 2.823", "H -1.606 1.971 1.460", "H -2.891 1.426 -0.661", "H -3.404 -1.440 1.442", "H -1.882 -1.683 -1.791", "H 1.413 -0.135 -3.148", "H 0.041 -0.289 -2.428", "H 1.318 -1.322 -1.286", "H 2.262 -1.176 0.030", "H 0.571 -0.917 0.191", "H 3.941 0.200 0.260", "H 2.757 0.201 1.289"], "intermediate 1": ["O -0.586 -2.234 -0.029", "B -0.053 -1.272 0.937", "O -0.963 -0.956 2.034", "O 1.218 -1.736 1.483", "O 0.189 0.005 0.127", "Si 1.616 0.866 -0.778", "O 1.162 2.216 0.125", "O 0.873 0.598 -2.242", "O 2.689 -0.231 -0.159", "F 2.868 1.729 -1.547", "O -0.006 1.683 2.667", "O -2.229 1.041 -0.564", "O -1.470 -0.998 -2.240", "H -0.913 -3.036 0.401", "H -1.863 -0.803 1.712", "H 1.386 -1.344 2.353", "H 1.695 3.003 -0.061", "H 0.073 0.032 -2.245", "H 2.285 -0.883 0.464", "H -1.769 -1.574 -2.958", "H -0.670 0.467 -0.041", "H -0.369 0.783 2.520", "H -2.159 1.919 -0.967", "H -2.199 0.409 -1.318", "H -1.219 -1.589 -1.482", "H 0.413 1.904 1.808"], "saddle 2": ["O -1.703 -2.406 1.645", "B -0.675 -2.151 0.643", "O 0.404 -3.166 0.641", "O -1.288 -2.095 -0.696", "O -0.028 -0.814 0.867", "Si 1.489 -0.097 -0.580", "O 1.590 1.175 0.487", "O 0.254 -0.145 -1.676", "O 2.276 -1.493 -0.255", "F 2.612 0.560 -1.600", "O -1.952 1.165 0.975", "O -1.279 2.216 -1.486", "O 0.889 3.679 -0.488", "H -1.342 -2.354 2.541", "H 0.584 -3.486 1.536", "H -1.392 -2.974 -1.085", "H 1.102 1.066 1.316", "H -0.422 -0.842 -1.458", "H 1.706 -2.207 0.140", "H 1.546 3.967 -1.140", "H -0.729 -0.124 0.954", "H -1.771 1.622 0.116", "H -0.569 2.848 -1.228", "H -0.783 1.395 -1.698", "H 1.243 2.835 -0.126", "H -1.760 1.827 1.656"], "the products' complex": ["O -0.315 -0.565 2.493", "B 0.328 -0.437 1.161", "O 1.709 -0.989 1.179", "O -0.472 -1.206 0.200", "O 0.401 0.967 0.724", "Si 2.345 0.139 -2.179", "O 1.876 1.444 -1.342", "O 1.308 -0.286 -3.361", "O 2.749 -1.103 -1.216", "F 3.674 0.559 -2.993", "O -2.888 0.217 2.438", "O -2.209 2.002 0.473", "O -1.137 -0.613 -2.323", "H 0.166 -0.060 3.164", "H 2.279 -0.503 1.791", "H -0.569 -2.130 0.467", "H 1.288 1.289 -0.526", "H 0.369 -0.445 -3.062", "H 2.390 -1.083 -0.272", "H -1.636 -1.368 -2.670", "H -0.491 1.368 0.632", "H -1.951 -0.121 2.490", "H -2.568 1.405 1.177", "H -2.310 2.898 0.827", "H -0.926 -0.850 -1.378", "H -3.409 -0.530 2.108"], "saddle 3": ["O -1.695 -1.512 -1.318", "B -0.310 -1.444 -0.959", "O 0.333 -0.272 -1.900", "O 0.350 -2.660 -1.363", "O -0.035 -1.084 0.408", "Si 0.215 -0.004 1.572", "O 0.708 -0.571 3.050", "O -1.407 0.315 1.995", "O 0.616 1.563 1.145", "F 2.338 -0.258 1.187", "O -2.956 0.761 -0.156", "O -0.764 2.060 -1.242", "O 2.872 -0.073 -1.289", "H -2.206 -0.762 -0.958", "H 1.326 -0.179 -1.735", "H 1.216 -2.737 -0.940", "H 1.658 -0.763 3.040", "H -1.531 0.951 2.714", "H 1.564 1.638 0.953", "H 3.370 -0.853 -1.578", "H -2.500 0.630 0.717", "H -0.273 2.100 -0.390", "H -0.080 0.628 -1.726", "H -1.659 1.754 -0.971", "H 2.735 -0.186 -0.298", "H -3.884 0.953 0.040"], "intermediate 2": ["O 1.296 -0.156 1.128", "B -0.140 -0.999 1.183", "O 0.272 -2.388 1.132", "O -0.735 -0.617 2.431", "O -0.845 -0.663 -0.003", "Si -1.535 0.705 -0.622", "O -0.725 0.419 -2.161", "O -3.047 0.645 -1.354", "O -0.773 2.216 -0.404", "F -2.331 1.044 0.928", "O 1.872 -0.163 -1.476", "O 0.772 2.364 1.816", "O 1.786 -2.914 -1.081", "H 1.186 0.786 1.450", "H 0.680 -2.672 1.962", "H 0.173 2.454 1.030", "H -0.987 1.012 -2.879", "H 1.600 -0.099 0.170", "H -0.166 2.426 -1.129", "H 0.972 0.071 -1.820", "H 1.893 -1.148 -1.499", "H -1.396 0.073 2.245", "H -3.769 0.812 -0.732", "H 1.496 2.989 1.660", "H 1.223 -2.790 -0.274", "H 1.230 -3.407 -1.702"], "saddle 4": ["O 0.317 -0.497 1.509", "B 1.265 -0.190 0.304", "O 1.967 -1.418 -0.061", "O 2.153 0.884 0.760", "O 0.481 0.255 -0.817", "Si -1.012 0.947 -0.959", "O -2.342 -0.083 -0.772", "O -1.157 1.272 0.841", "O -1.168 2.601 -1.200", "F -1.029 0.682 -2.670", "O -1.523 -2.383 0.691", "O 0.815 3.124 1.556", "O 0.393 -3.392 -1.033", "H -0.221 -1.312 1.336", "H 2.543 -1.735 0.648", "H 1.381 2.362 1.264", "H -2.623 -0.471 -1.614", "H -0.462 0.356 1.353", "H -1.154 2.848 -2.136", "H -1.933 -1.641 0.195", "H -0.945 -2.828 0.027", "H 2.730 0.592 1.480", "H -0.661 2.081 1.097", "H 0.960 3.813 0.891", "H 1.009 -2.673 -0.727", "H 0.217 -3.194 -1.965"], "intermediate 3": ["O 0.401 -0.532 1.511", "B 1.240 -0.202 0.330", "O 2.000 -1.377 -0.153", "O 2.146 0.869 0.812", "O 0.439 0.239 -0.821", "Si -1.008 0.936 -1.070", "O -2.374 0.003 -0.776", "O -1.164 1.394 0.835", "O -1.144 2.585 -1.285", "F -1.037 0.622 -2.742", "O -1.608 -2.383 0.620", "O 0.802 3.125 1.430", "O 0.325 -3.222 -1.181", "H -0.180 -1.295 1.316", "H 2.560 -1.730 0.553", "H 1.384 2.332 1.262", "H -2.729 -0.401 -1.582", "H -0.690 0.643 1.319", "H -1.142 2.852 -2.216", "H -1.979 -1.596 0.169", "H -0.993 -2.773 -0.044", "H 2.766 1.112 0.110", "H -0.597 2.182 1.060", "H 0.889 3.310 2.377", "H 0.997 -2.586 -0.812", "H 0.693 -4.104 -1.022"], "saddle 5": ["O 0.602 2.153 0.086", "B -0.193 1.510 1.173", "O 0.706 1.418 2.330", "O -1.383 2.297 1.506", "O -0.561 0.114 0.767", "Si -1.551 -0.552 -0.378", "O -3.035 -1.219 0.049", "O -0.772 -2.142 -0.131", "O -1.063 -0.575 -2.001", "F -2.366 0.989 -0.687", "O 1.555 0.538 -1.835", "O 1.206 -1.691 1.199", "O 3.095 -1.161 -0.462", "H 0.099 2.875 -0.311", "H 0.268 0.954 3.056", "H -2.051 2.116 0.825", "H -3.761 -0.581 -0.014", "H -0.919 -2.801 -0.822", "H -1.446 0.153 -2.513", "H 1.238 1.170 -1.129", "H 0.743 0.031 -2.046", "H 0.447 -2.117 0.571", "H 2.015 -1.506 0.595", "H 0.711 -0.808 1.269", "H 2.584 -0.501 -1.017", "H 3.833 -0.663 -0.078"]}, "run_times": ["search by a learned potential (OrbMol-v2) plus a model of solvation (26 atoms): 542 s on 32 vCPUs (Intel Xeon).", "convergence of saddles, with the descents to their ends, by B3LYP-D4 in C-PCM water, in PySCF, 7 runs (26 atoms): 359 to 1,418 s each on 8 vCPUs (AMD EPYC, Intel Xeon).", "relaxation of the lowest candidates by B3LYP-D4 in C-PCM water, in PySCF, 5 runs (26 atoms): 309 to 434 s each on 8 vCPUs (AMD EPYC, Intel Xeon).", "vibrations by B3LYP-D4 in C-PCM water, in PySCF, 11 runs (15 to 26 atoms): 179 to 1,134 s each on 16 vCPUs (AMD EPYC, Intel Xeon).", "search by a learned potential (OrbMol-v2) plus a model of solvation, 2 runs (11 to 15 atoms): 170 to 238 s each on 16 vCPUs (AMD EPYC).", "relaxation of the lowest candidates by B3LYP-D4 in C-PCM water, in PySCF, 5 runs (2 to 15 atoms): 12 to 198 s each on 4 vCPUs (AMD EPYC, Intel Xeon).", "vibrations by B3LYP-D4 in C-PCM water, in PySCF, 4 runs (2 to 11 atoms): 7 to 113 s each on 4 vCPUs (AMD EPYC).", "search by a learned potential (OrbMol-v2) plus a model of solvation, 3 runs (2 to 9 atoms): 11 to 204 s each on 4 vCPUs (AMD EPYC).", "def2-TZVPD single points in PySCF, in four functionals in SMD water, and in ωB97M-V also in C-PCM and a vacuum, 15 runs (2 to 26 atoms): 11 to 1,715 s each on 4 vCPUs (AMD EPYC, Intel Xeon)."]}